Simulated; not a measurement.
{"formula": "Zr2Ti4C3S3", "space_group": "C2/c", "property": "electric field gradients and quadrupole couplings", "method": {"name": "r²SCAN", "program": "dft", "known_error": "In our tests on 74 crystals, 83 quadrupole couplings of various elements lay typically 10% from the measured ones, and within 25% four times in five, though small ones can be far off."}, "notes": ["The gradients are for atoms at rest. Vzz is the tensor's principal value of largest size. A coupling is the size of eQVzz/h, for the isotope's tabulated quadrupole moment Q (Stone, IAEA, INDC(NDS)-0833, 2021). A site's number counts its element's sites in the structure's order."], "caution": "Some of these results are doubtful; see the notes after them.", "structure": {"cell": {"a": 9.857, "b": 5.688, "c": 12.046, "beta": 105.77}, "sites": [["Zr", "8f", 0.0483, 0.0827, 0.8957], ["Ti", "8f", 0.1158, 0.417, 0.0963], ["Ti", "8f", 0.2178, 0.4171, 0.4036], ["C", "4c", 0.25, 0.25, 0], ["C", "8f", 0.0865, 0.2599, 0.5], ["S", "4e", 0, 0.5661, 0.25], ["S", "8f", 0.1757, 0.0924, 0.2505]], "relaxed_in": "r²SCAN", "starting_structure": "a calculated one from the Open Quantum Materials Database"}, "values": {"sites": {"Zr": {"Vzz_1e21_V_per_m2": -1.24, "asymmetry": 0.36, "isotope": "91Zr", "quadrupole_coupling_size_MHz": 5.26, "highest_NQR_line_MHz": 1.54}, "Ti1": {"Vzz_1e21_V_per_m2": 1.2, "asymmetry": 0.77, "Vzz_axis": "at 70° to its shortest bond (to C)", "isotope": "49Ti", "quadrupole_coupling_size_MHz": 7.14, "highest_NQR_line_MHz": 1.43}, "Ti2": {"Vzz_1e21_V_per_m2": 1.19, "asymmetry": 0.73, "Vzz_axis": "at 70° to its shortest bond (to C)", "isotope": "49Ti", "quadrupole_coupling_size_MHz": 7.12, "highest_NQR_line_MHz": 1.44}, "C1": {"Vzz_1e21_V_per_m2": -0.48, "asymmetry": 0.93}, "C2": {"Vzz_1e21_V_per_m2": 0.46, "asymmetry": 0.42}, "S1": {"Vzz_1e21_V_per_m2": 2.64, "asymmetry": 0.52, "isotope": "33S", "quadrupole_coupling_size_MHz": 4.42, "highest_NQR_line_MHz": 2.31}, "S2": {"Vzz_1e21_V_per_m2": 2.69, "asymmetry": 0.51, "isotope": "33S", "quadrupole_coupling_size_MHz": 4.51, "highest_NQR_line_MHz": 2.35}}}, "ground_state": {"method": "r²SCAN", "program": "dft", "energy_above_hull_meV_per_atom": 39, "magnetic_order": "none"}, "notes_on_the_results": {"notes": ["At Zr, C1, C2, S1 and S2, a coarser mesh of k-points may change the gradient by up to a quarter, or by 0.04 × 10²¹ V/m² where it is small.", "Where the asymmetry is near 1, Vzz's sign and axis say little."]}, "run_times": {"this_property": ["r²SCAN single point with electric field gradients, 2 runs (24 atoms): 24 s (288 k-points) and 58 s (576 k-points) on 16 vCPUs."]}}